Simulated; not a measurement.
{"formula": "VRu3Si2", "space_group": "P4/mmm", "property": "orbital make-up of the electronic states", "method": {"name": "r²SCAN, with Löwdin's projections of the states", "program": "our DFT code", "known_error": "In our tests on 61 crystals, our DFT code and VASP agreed within 0.05 eV on a centre and 1 point on a share nine times in ten, but another choice of orbitals often changes a share by 10 to 60% of itself, and typically moves a centre by 0.1 eV, or by 0.3 for an early metal's d and 0.7 for a metal's p."}, "notes": ["Our DFT code projects the states on free atoms' orbitals, made orthogonal by Löwdin's method, and our own script averages over energy, so counts and shares are approximate.", "A shell's centre is the mean energy of the middle 80% of its filled states, over all its element's atoms, and its marks are the means around their 10% and 90% points. Its count includes its share of the bonds, so a formally empty shell has one too.", "Energies are from the Fermi level, and states are counted down to −12 eV, or −17 for V 3d and Si 3p. A shell may have gaps between its marks, so its centre is a mean and needn't be a level. Weight in a distant band can pull a mark far out, and the centre too.", "Densities of states are of both spins, and are converged to about 5%, except beside narrow peaks and in dips. Those at the Fermi level are averaged over about 0.1 eV, so beside a steep edge they take in its tail.", "The rest of the states lies in shells that aren't named, such as most elements' outer s, or in no orbital, as between the atoms. Most metals' empty p shells aren't projected on, so their neighbours' counts and shares take in part of that weight.", "The remaining notes are on the crystal's structure and ground state.", "r²SCAN can give a metal moments that are too large, or that the real one lacks, and can choose the wrong order."], "caution": "The crystal's structure or ground state is in some doubt; see the notes after the results.", "values": {"filled_shells": {"V 3d": {"electrons_per_atom": 3.8, "centre_eV": -2.54, "lower_mark_eV": -4.9, "upper_mark_eV": -0.4}, "Ru 4d": {"electrons_per_atom": 7.5, "centre_eV": -3.44, "lower_mark_eV": -6.5, "upper_mark_eV": -1.4}, "Si 3p": {"electrons_per_atom": 2.6, "centre_eV": -5.35, "lower_mark_eV": -8.8, "upper_mark_eV": -2.0}}, "states_at_the_fermi_level_per_eV_per_atom": 0.36, "mean_states_per_eV_per_atom_in_ranges_from_the_fermi_level": {"−1.5 to 0 eV": 0.48, "−0.3 to 0 eV": 0.33, "0 to 0.3 eV": 0.38, "0 to 1.5 eV": 0.86}, "shares_at_the_fermi_level_percent": {"V 3d": 53, "Ru 4d": 29, "Si 3p": 7, "the rest": 12}, "states_at_the_fermi_level_per_eV_per_atom_of_its_element": {"V 3d": 1.15, "Ru 4d": 0.21, "Si 3p": 0.071}}, "structure": {"cell": {"a": 2.921, "c": 8.937}, "sites": [["V", "1a", 0, 0, 0], ["Ru", "1d", 0.5, 0.5, 0.5], ["Ru", "2h", 0.5, 0.5, 0.1785], ["Si", "2g", 0, 0, 0.335]], "relaxed_in": "r²SCAN", "starting_structure": "a calculated one from the Alexandria database"}, "ground_state": {"method": "r²SCAN", "program": "our DFT code", "energy_above_hull_meV_per_atom": 63, "magnetic_order": "ferromagnetic", "kind_of_order_is_decided_in_this_method": false}, "notes_on_the_results": {"notes": ["Within 1.5 eV of the Fermi level the density of states, per eV and atom and averaged over about 0.1 eV, is highest (1.31) at +0.95 eV. Within 1.5 eV of the Fermi level it is lowest (0.32) at −0.20 eV.", "The remaining notes are on the crystal's structure and ground state.", "The magnetic order is undecided, since the lowest states are too close to rank with confidence."]}, "run_times": {"this_property": ["Our DFT code, r²SCAN single point with density of states (6 atoms, 576 k-points, 3,872-point k-mesh for the density of states, spin-polarised): 24 s on 16 vCPUs (AMD EPYC)."]}}